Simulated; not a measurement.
{"formula": "LiLaBi", "space_group": "P6_3/mmc", "property": "electric field gradients and quadrupole couplings", "method": {"name": "r²SCAN+rVV10", "program": "dft", "known_error": "In our tests on 74 crystals, 83 quadrupole couplings of various elements lay typically 10% from the measured ones, and within 25% four times in five, though small ones can be far off."}, "notes": ["The gradients are for atoms at rest. Vzz is the tensor's principal value of largest size. A coupling is the size of eQVzz/h, for the isotope's tabulated quadrupole moment Q (Stone, IAEA, INDC(NDS)-0833, 2021, and for Bi arXiv:2503.19488). The gradients are calculated with harder PAW data than usual, which can change the gradients at elements other than Bi by about a tenth.", "Spin–orbit coupling is left out, which can move the gradients at and beside Bi. In our tests it moved some heavy elements' by next to nothing, and Bi's in Bi₂Se₃ by over half."], "caution": "Some of these results are doubtful; see the notes after them.", "structure": {"cell": {"a": 4.816, "c": 8.036}, "sites": [["Li", "2c", "1/3", "2/3", 0.25], ["La", "2a", 0, 0, 0], ["Bi", "2d", "1/3", "2/3", 0.75]], "relaxed_in": "r²SCAN+rVV10", "starting_structure": "a calculated one from the Alexandria database"}, "values": {"sites": {"Li": {"Vzz_1e21_V_per_m2": 0.12, "asymmetry": 0.0, "isotope": "7Li", "quadrupole_coupling_size_MHz": 0.115, "highest_NQR_line_MHz": 0.057}, "La": {"Vzz_1e21_V_per_m2": -4.95, "asymmetry": 0.0, "isotope": "139La", "quadrupole_coupling_size_MHz": 24.6, "highest_NQR_line_MHz": 5.28}, "Bi": {"Vzz_1e21_V_per_m2": 6.82, "asymmetry": 0.0, "Vzz_axis": "along c", "isotope": "209Bi", "quadrupole_coupling_size_MHz": 69.6, "highest_NQR_line_MHz": 11.6}}}, "ground_state": {"method": "r²SCAN+rVV10", "program": "dft", "energy_above_hull_meV_per_atom": 0, "magnetic_order": "none"}, "notes_on_the_results": {"notes": ["By Löwdin's projections, Bi's p orbital along the axis of Vzz holds 1.34 electrons, and the two across it 1.35 each on average. These counts move charge from anions to cations, so they compare only between sites with like neighbours, and to about 0.03 electron. In our tests an imbalance of under 0.2 electron followed the gradient poorly.", "At Li and La, a coarser mesh of k-points may change the gradient by up to a quarter, or by 0.04 × 10²¹ V/m² where it is small."]}, "run_times": {"this_property": ["r²SCAN+rVV10 single point with electric field gradients (6 atoms, 2,890 k-points, 800 eV cutoff): 23 s on 16 vCPUs (Intel Xeon).", "r²SCAN+rVV10 single point with electric field gradients (6 atoms, 1,352 k-points, 800 eV cutoff): 60 s on 4 vCPUs (Intel Xeon).", "r²SCAN+rVV10 single point (6 atoms, 726 k-points): 21 s on 4 vCPUs (Intel Xeon).", "Together these used 12 vCPU-minutes."]}}